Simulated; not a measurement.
{"material": "amorphous Pr₀.₆La₀.₄O₁.₀₉N₀.₂₇ on 4H-SiC", "family": "amorphous insulators on GaN and silicon carbide", "design": {"channel": "4H-SiC", "host": "Pr", "guest": "La", "share": 0.4, "nitrogen": 0.2}, "what": "band alignment of amorphous Pr₀.₆La₀.₄O₁.₀₉N₀.₂₇ on 4H-SiC(0001)", "method": "The line-up is the mean of 10 stacks in r²SCAN, and the insulator's edges are the median of 6 vibrating cells in dielectric-dependent PBE0. All were quenched with the learned potential PET-MAD. The channel's edges are HSE06's, with spin–orbit coupling. The code is our DFT code, but for the channel's lattice and spin–orbit shift and the permittivity, which are VASP's. The interfaces are abrupt, with no interlayer. A stack has a gap if r²SCAN gives it over 0.3 eV at its one k-point. The others are averaged in, and the barriers are unsound if they are the majority. The optical permittivity is from r²SCAN in VASP.", "check_against_measurements": {"summary": "Barriers for holes were compared with 18 photoemission values from three groups, mostly of simple oxides on GaN. A change of insulator within one group's values was 0.63 eV off, against 1.03 eV for predicting no change, but among the metal oxides alone it was hardly better than predicting no change. Barriers for electrons failed the same check (1.6 eV off, no better than no change), and oxynitrides, the interface's own dipole and the other properties are unchecked.", "properties": {"barrier for holes": {"bar": "missed, with an error in a change of 0.63 eV, where 0.5 was allowed and predicting no change gives 1.03", "least_change_taken_as_resolved": "0.65 eV"}}, "failed": {"barrier for electrons": "an error in a change of 1.63 eV, against a bar of 0.50 and 1.60 for predicting no change"}}, "known_limit": "Against 12 measured cases on GaN and SiC, ten of this method's conduction edges were within about 0.8 eV, as often high as low. MgO's was about 3 eV too low, and that of an oxide of Al and Ti 1.5 eV too high. So a change in the barrier for electrons between insulators was no better than predicting none. Where our DFT code holds a lanthanide's 4f shell in the core, it uses pslibrary's PAW files with an added f projector. That projector was set by agreement with VASP, so a repeat in VASP isn't wholly independent.", "caveats": ["The learned potential treated Pr as La. DFT has Pr with its 4f shell in the core, so the edges leave out any 4f levels.", "By our own rule, a cell is partly crystallised if its cations' strongest Bragg peak is over half a perfect crystal's. Glassy ones have 0.15 to 0.4 of it, and some lie between.", "The hybrid's gaps of these glasses can miss those of real films by about 2 eV either way. Silica's is 9.9 eV against a measured 8.9 (Afanas'ev and Stesmans, 2000), and MgO's barriers on GaN are 2.3 eV for holes and 0.1 for electrons, against a measured 1.2 and 2.8 (Supardan and colleagues, 2019)."], "percent_of_stacks_with_a_gap": 70.0, "channel_gap_ev": 3.137, "values": {"electron_barrier_ev": -0.334, "hole_barrier_ev": 0.513, "insulator_gap_ev": 3.316, "density_g_cm3": 6.078, "optical_permittivity": 4.829}, "standard_errors_of_sampling": {"electron_barrier_ev": 0.135, "hole_barrier_ev": 0.131, "insulator_gap_ev": 0.08, "density_g_cm3": 0.051, "optical_permittivity": 0.035}, "partly_crystallised_but_counted_with_the_rest": {"stacks": "2 of 10", "cells_of_the_glass": "2 of 6"}, "definitions": "The barrier for holes is the channel's valence edge less the insulator's, and that for electrons is the insulator's conduction edge less the channel's. By our own rule, the glass's valence edge passes over one filled level for every 20 anions, which in oxides usually puts it 0.2 to 0.7 eV under the highest, and with nitrogen can put it further. Its conduction edge passes over up to as many empty levels that are spread over fewer than ten atoms.", "run_times": ["r²SCAN and HSE06 on the channel's crystal in our DFT code (8 atoms): 8 s on 16 vCPUs (Intel Xeon).", "melt, quench and vibrations of the glass with PET-MAD, 6 runs (90 atoms): 618 to 2,422 s each on 4 vCPUs (AMD EPYC, Intel Xeon).", "r²SCAN relaxation of the glass in our DFT code, 6 runs (90 atoms): 426 to 1,039 s each on 16 vCPUs (Intel Xeon).", "levels of the glass in our DFT code, once with HSE06 and twice with dielectric-dependent PBE0, 6 runs (90 atoms): 264 to 1,221 s each on 16 vCPUs (AMD EPYC, Intel Xeon).", "melt and quench of the insulator on the channel with PET-MAD, 10 runs (266 atoms): 526 to 1,478 s each on 16 vCPUs (AMD EPYC, Intel Xeon).", "r²SCAN relaxation of the stack in our DFT code, 10 runs (362 atoms): 321 to 857 s each on 16 vCPUs (AMD EPYC, Intel Xeon)."]}